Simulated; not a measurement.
{"formula": "KCrO3Cl", "space_group": "P2_1/c", "property": "Bader charges", "method": {"name": "r²SCAN, with Bader's analysis of the density", "program": "our DFT code", "known_error": "In our tests on over 100 crystals, our DFT code's and VASP's mean charges of an element differed by 0.01 e in the median, and by about 0.3 e at most, in perchlorates, where our DFT code's match a calculation with all the electrons."}, "notes": ["A Bader charge is not an oxidation state: in a salt it's usually smaller, and in an alloy it also counts how the atoms share the space.", "Our own script averages the atoms' charges, and gives any maximum of the density on a bond between two like atoms of a non-metal or metalloid to those atoms.", "The remaining notes are on the crystal's structure and ground state.", "In a chromate or an alkali metal's vanadate, the gap in r²SCAN can be too wide, as four were by 15 to 23% in our tests."], "values": {"mean_charges_e": {"K": 0.9, "Cr": 2.1, "Cl": -0.52, "O": -0.83}, "mean_basin_volumes_Å3": {"K": 19.9, "Cr": 7.7, "Cl": 33.5, "O": 17.6}}, "structure": {"cell": {"a": 8.099, "b": 7.273, "c": 7.732, "beta": 93.12}, "sites": [["K", "4e", 0.1737, 0.1433, 0.141], ["Cr", "4e", 0.2214, 0.623, 0.1368], ["Cl", "4e", 0.4485, 0.7193, 0.6533], ["O", "4e", 0.0709, 0.7336, 0.619], ["O", "4e", 0.2089, 0.5026, 0.3087], ["O", "4e", 0.2213, 0.0105, 0.4726]], "relaxed_in": "r²SCAN", "starting_structure": "a measured one from the Crystallography Open Database"}, "ground_state": {"method": "r²SCAN", "program": "our DFT code", "energy_above_hull_meV_per_atom": 9, "magnetic_order": "none"}, "run_times": {"this_property": ["Our DFT code, r²SCAN single point with Bader charges (24 atoms, 90 k-points): 12 s on 16 vCPUs (AMD EPYC)."]}}